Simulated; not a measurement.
{"formula": "NbCoSn", "space_group": "F-43m", "property": "spin–orbit splittings at the band edges", "method": {"name": "r²SCAN with spin–orbit coupling", "program": "dft", "known_error": "In our tests on 11 semiconductors with no atom heavier than tellurium, r²SCAN's split-off energies were typically 5% under the measured ones (in Carrier and Wei, arXiv:cond-mat/0403409), while its gaps are usually too narrow, and its spin splittings have had only one test against measurement (Sakano et al., arXiv:1205.3005)."}, "notes": ["The bands, and so the gap, were made self-consistent with spin–orbit coupling, with no atom moved.", "The remaining notes are on the crystal's structure and ground state.", "In an intermetallic compound, boride, carbide or silicide of a transition metal, the gap in r²SCAN can be too wide as well as too narrow."], "caution": "The crystal's structure or ground state is in some doubt; see the notes after the results.", "values": {"r²SCAN_gap_without_the_coupling_eV": 1.17, "r²SCAN_gap_with_the_coupling_eV": 1.14, "valence_top_at": "W", "conduction_bottom_at": "X", "valence_spin_splitting_meV": 59, "conduction_spin_splitting_meV": 0, "conduction_spin_splitting_coefficient_α_eV_Å": 0.07}, "structure": {"cell": {"a": 5.93}, "sites": [["Nb", "4a", 0, 0, 0], ["Co", "4c", 0.25, 0.25, 0.25], ["Sn", "4b", 0.5, 0.5, 0.5]], "relaxed_in": "r²SCAN", "starting_structure": "a calculated one from the Materials Project"}, "ground_state": {"method": "r²SCAN", "program": "dft", "energy_above_hull_meV_per_atom": 0, "magnetic_order": "none"}, "notes_on_the_results": {"notes": ["Without the coupling, neither edge is a threefold level that lies clear of the other bands, so no split-off energy is given.", "Spins at the valence edge: the band's two branches lie 59 meV apart. The edge is a valley away from the k-points at which time reversal makes them meet, so it has no linear coefficient. Of such points the band comes nearest to the edge at L, 15 meV lower, near which its branches part by 2αk, with α of 0.08 eV Å across [1 1 1] and next to nothing along it.", "Spins at the conduction edge: the band's two branches lie within 1 meV of each other. Near X they part by 2αk, with a linear coefficient α of 0.07 eV Å across [1 0 0] and next to nothing along it. The spins turn the opposite way to k as k goes round the point, in Dresselhaus's pattern. Their component along any one axis makes up at most 50% of their squared length, with each direction of k weighted by its splitting squared. The points that are equivalent to it, or nearly, have other axes, and over them all the share is 33%. Rashba's pattern makes up 0% of the spins' squared length, with the same weights.", "The remaining notes are on the crystal's structure and ground state.", "Learned potentials relaxed some other structures of this formula and put them higher, and DFT didn't calculate them, so one may still be lower."]}, "run_times": {"this_property": ["r²SCAN+SOC single point with band energies (3 atoms, 6×6×6 k-mesh, with a search for the band edges over many further k-points): 10 s on 4 vCPUs (AMD EPYC)."]}}